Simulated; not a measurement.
{"formula": "Ti3PdAl2C", "space_group": "Fd-3m", "property": "electric field gradients and quadrupole couplings", "method": {"name": "r²SCAN", "program": "our DFT code", "known_error": "In our tests on 74 crystals, 83 quadrupole couplings of various elements lay typically 10% from the measured ones, and within 25% four times in five, though small ones can be far off."}, "notes": ["The gradients are for atoms at rest. Vzz is the tensor's principal value of largest size. A coupling is the size of eQVzz/h, for the isotope's tabulated quadrupole moment Q (Stone, IAEA, INDC(NDS)-0833, 2021).", "The gradient at Pd is what is left of large parts that cancel. In our repeats of gradients over 0.3 × 10²¹ V/m² that passed our other checks, our DFT code's and VASP's sizes differed by over a quarter at 3 of 36 sites of Pd and 12 of 55 of Pt."], "caution": "Some of these results are doubtful; see the notes after them.", "structure": {"origin_choice": 2, "cell": {"a": 11.619}, "sites": [["Ti", "48f", 0.4417, 0.125, 0.125], ["Pd", "16c", 0, 0, 0], ["Al", "32e", 0.2097, 0.2097, 0.2097], ["C", "16d", 0.5, 0.5, 0.5]], "relaxed_in": "r²SCAN", "starting_structure": "a guess, made by putting other elements into another crystal's structure, and relaxing or resizing it with learned potentials"}, "values": {"sites": {"Ti": {"Vzz_1e21_V_per_m2": -5.5, "asymmetry": 0.25, "isotope": "49Ti", "quadrupole_coupling_size_MHz": 32.9, "highest_NQR_line_MHz": 7.0}, "Pd": {"Vzz_1e21_V_per_m2": 2.85, "asymmetry": 0.0, "isotope": "105Pd", "quadrupole_coupling_size_MHz": 45.4, "highest_NQR_line_MHz": 13.6}, "Al": {"Vzz_1e21_V_per_m2": -0.09, "asymmetry": 0.0, "Vzz_axis": "along ⟨111⟩", "isotope": "27Al", "quadrupole_coupling_size_MHz": 0.331, "highest_NQR_line_MHz": 0.099}, "C": {"Vzz_1e21_V_per_m2": -0.43, "asymmetry": 0.0}}}, "ground_state": {"method": "r²SCAN", "program": "our DFT code", "energy_above_hull_meV_per_atom": 0, "magnetic_order": "none"}, "notes_on_the_results": {"notes": ["Among the atoms of Al, Vzz lies along 4 different directions.", "By Löwdin's projections, Al's p orbital along the axis of Vzz holds 0.82 electrons, and the two across it 0.88 each on average. These counts move charge from anions to cations, so they compare only between sites with like neighbours, and to about 0.03 electron. In our tests an imbalance of under 0.2 electron followed the gradient poorly.", "At Ti, Pd and C, a coarser mesh of k-points may change the gradient by up to a quarter, or by 0.04 × 10²¹ V/m² where it is small."]}, "run_times": {"this_property": ["Our DFT code, r²SCAN single point with electric field gradients (28 atoms, 7×7×7 k-mesh): 11 s on 16 vCPUs (AMD EPYC).", "Our DFT code, r²SCAN single point with electric field gradients (28 atoms, 5×5×5 k-mesh): 22 s on 4 vCPUs (Intel Xeon).", "Our DFT code, r²SCAN single point (28 atoms, 6×6×6 k-mesh): 47 s on 4 vCPUs (Intel Xeon).", "Together these used 7.5 vCPU-minutes."]}}